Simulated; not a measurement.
{"formula": "Ba3SnO4", "space_group": "Pmn2_1", "property": "large polarons", "method": {"name": "r²SCAN, by Fröhlich's model and Feynman's solution of it, from the band masses, the Born charges and the vibrations at Γ", "program": "dft", "known_error": "In our tests on six simple semiconductors and halides, the electrons' coupling lay within 20% of the value that follows from measurements in five (listed by Devreese, arXiv:cond-mat/0004497) and was half of it in CuCl (whose measured phonon we took from memory), and holes, edges of d or f bands and compounds of Pb, Bi or Po weren't tested."}, "notes": ["The values leave out spin–orbit coupling.", "The remaining notes are on the crystal's structure and ground state.", "The gap in r²SCAN is typically 20 to 30% too narrow, by our tests."], "caution": "Some of these results are doubtful; see the notes after them.", "structure": {"cell": {"a": 10.451, "b": 5.561, "c": 5.574}, "sites": [["Ba", "2a", 0, 0.2431, 0], ["Ba", "4b", 0.2506, 0.7486, 0.0081], ["Sn", "2a", 0, 0.7514, 0.5087], ["O", "2a", 0, 0.1163, 0.4806], ["O", "2a", 0, 0.7357, 0.8742], ["O", "4b", 0.2491, 0.2394, 0.022]], "relaxed_in": "r²SCAN", "starting_structure": "a calculated one from the Alexandria database"}, "values": {"electron_frohlich_coupling": null, "electron_polaron_binding_meV": null, "electron_polaron_mass_m_e": null, "hole_frohlich_coupling": null, "hole_polaron_binding_meV": null, "hole_polaron_mass_m_e": null, "mean_longitudinal_polar_phonon_meV": null}, "ground_state": {"method": "r²SCAN", "program": "dft", "energy_above_hull_meV_per_atom": 74, "magnetic_order": "none"}, "notes_on_the_results": {"notes": ["A vibration at Γ is imaginary, at 136i cm⁻¹, so the crystal would distort. That vibration's kinetic energy is 58% O and 40% Sn. The model can't be solved with that vibration. ε∞, which doesn't depend on the vibrations, is 4.57.", "The remaining notes are on the crystal's structure and ground state.", "The crystal's relaxation moved far from the starting structure."]}, "run_times": {"this_property": ["r²SCAN DFPT Γ-point phonons, permittivity and Born charges with their ground state (16 atoms, 36 k-points, further k-points of its own for the field's response): 74 s on 16 vCPUs (AMD EPYC).", "r²SCAN single point with band energies, 2 runs (16 atoms, 36 k-points, bands at 56 k-points): 13 to 14 s each on 16 vCPUs (AMD EPYC).", "Together these used 27 vCPU-minutes."]}}